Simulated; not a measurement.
{"formula": "V5Cr4Ir", "space_group": "P4/mmm", "property": "magnetic ground state among collinear orders", "method": {"name": "r²SCAN", "program": "dft", "known_error": "On metals of V to Ni other than oxides and halides in our tests, it told rightly whether a magnet has a net moment or is an antiferromagnet in 82 of 96, made strong magnets' net moments 14% too large on average, and gave moments to 13 of 22 that have no magnetic order. Its competing phases and elements may have used any of our builds. Put on one zero, their energies agreed within 0.13 meV per atom in nine of ten, but about one magnetic run in fifty ended in another state."}, "notes": ["The moments are spins alone, and a site's is that within a sphere whose radius is about 0.4 of its atom's shortest bond.", "A label such as V1 counts that element's sites, in the structure's order.", "The values with spin–orbit coupling rest on a further run, with no atom moved and the spins started along c. All the others leave it out.", "Moments that are too large can reverse the polarisation's sign, as they do in iron.", "r²SCAN puts the magnetic metals Cr, Fe and Co too low in energy beside many of their compounds, so one that has been made can seem unstable, most of all where that element is among its competing phases.", "In our tests r²SCAN made most magnetic metals' net moments too large, a few by over half. A weak moment can be several times too large, and even a large one may not be real."], "caution": "Some of these results are doubtful; see the notes after them.", "structure": {"cell": {"a": 2.943, "c": 14.824}, "sites": [["V", "1a", 0, 0, 0], ["V", "2g", 0, 0, 0.198], ["V", "2g", 0, 0, 0.391], ["Cr", "2h", 0.5, 0.5, 0.0992], ["Cr", "2h", 0.5, 0.5, 0.298], ["Ir", "1d", 0.5, 0.5, 0.5]], "relaxed_in": "r²SCAN", "starting_structure": "a calculated one from the Alexandria database"}, "values": {"magnetic_order": "ferrimagnetic", "kind_of_order_is_decided_in_this_method": true, "net_moment_μB_per_formula_unit": 1.25, "magnetisation_T": 0.11, "site_moments_μB": {"V1": -1.0, "V2": -1.02, "V3": -0.79, "Cr1": 1.66, "Cr2": 1.36, "Ir": 0.11}, "spin_polarisation_at_fermi_level_percent": -66, "with_spin_orbit": {"sizes_of_spin_moments_μB": {"V": {"from": 0.78, "to": 1.01}, "Cr": {"from": 1.36, "to": 1.66}}, "net_spin_moment_μB_per_formula_unit": 1.31}, "without_it_on_the_same_k_points": {"sizes_of_spin_moments_μB": {"V": {"from": 0.79, "to": 1.01}, "Cr": {"from": 1.37, "to": 1.66}}, "net_spin_moment_μB_per_formula_unit": 1.32}, "list_of_orders": [{"order": "the ground state's order (spins opposed in all of the Cr2–V3 pairs at 2.50 Å, all of the Cr1–V1 pairs at 2.55 Å and none of the V3–V3 pairs at 3.23 Å)", "energy_meV_per_magnetic_atom": 0}, {"order": "spins opposed in all of the Cr2–V3 pairs at 2.50 Å, all of the Cr1–V1 pairs at 2.55 Å and all of the V3–V3 pairs at 3.23 Å", "energy_meV_per_magnetic_atom": 6.2}, {"order": "spins opposed in all of the Cr2–V3 pairs at 2.50 Å and all of the V3–V3 pairs at 3.23 Å (0.6 to 0.9 μB on only 4/5 of the V and 1.2 μB on Cr)", "energy_meV_per_magnetic_atom": 16.7}]}, "ground_state": {"method": "r²SCAN", "program": "dft", "energy_above_hull_meV_per_atom": 102}, "notes_on_the_results": {"notes": ["By their coarse meshes of k-points, the list's energies can be several meV off.", "The polarisation is averaged over about 0.1 eV, and is negative since it favours the minority spin.", "Spins are opposed in all of the Cr2–V3 pairs at 2.50 Å and in all of the Cr1–V2 pairs at 2.54 Å.", "This is the lowest state found from 75 collinear starts. The list's distances and energies, per V or Cr atom, are from rougher runs with fewer k-points, on the structure relaxed from parallel spins. Some spins of a parallel start turned over by themselves, so there is no relaxed parallel state to compare with. The list leaves out the state without moments, which lies at +34."]}}